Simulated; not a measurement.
{"formula": "K2Li(NH2)3", "space_group": "P4_2/m", "property": "Seebeck coefficient against doping and temperature", "of": {"carriers": "holes"}, "method": {"name": "Boltzmann equation at a constant relaxation time, on r²SCAN's bands with spin–orbit coupling", "program": "The DFT code and BoltzTraP2 26.3.1", "known_error": "In our only tests with gaps over 1 eV in r²SCAN, on three oxides and TiCoSb, whose gaps reach 2.2 eV, it fell short of all 14 measured coefficients, typically by a third. Our checks add no k-points between the lines that a note describes, so a value can occasionally be off by several times what they show, above all where many bands cross near an edge, as in a supercell."}, "notes": ["Each mass is that of one parabolic band with as many holes and the same conductivity or Seebeck coefficient.", "The values without an axis are for grains of all orientations side by side.", "While one sign of carrier conducts, the coefficient depends on how the relaxation time changes with energy, and not on its length. The second set of values has scattering in proportion to the density of states, which in doped crystals missed measurements by more, nearly always falling short, and sometimes had the wrong sign.", "Doping only moves the Fermi level in the static crystal's bands, which is crude at 10²¹ per cm³. Phonon drag and polarons are left out, and whether the crystal can be so doped or so heated isn't calculated.", "The remaining notes are on the crystal's structure and ground state.", "The gap in r²SCAN is typically 20 to 30% too narrow, by our tests."], "caution": "Some of these results are doubtful; see the notes after them.", "values": {"net_doping_per_cm3": [1e+18, 1e+19, 1e+20, 1e+21], "seebeck_coefficient_microvolt_per_K": {"300 K": [774, 576, 377, 178], "600 K": [826, 627, 429, 230], "900 K": [852, 653, 455, 256]}, "seebeck_coefficient_with_scattering_by_density_of_states_microvolt_per_K": {"300 K": [786, 587, 388, 184], "600 K": [822, 624, 425, 224], "900 K": [853, 655, 456, 258]}, "seebeck_coefficient_by_axis_microvolt_per_K": {"a": {"300 K": [778, 579, 380, 178], "600 K": [824, 626, 427, 228], "900 K": [850, 651, 453, 254]}, "c": {"300 K": [770, 571, 373, 178], "600 K": [828, 630, 431, 233], "900 K": [854, 656, 458, 258]}}, "conductivity_over_relaxation_time_1e18_per_ohm_m_s": {"300 K": [0.0016, 0.016, 0.16, 1.5], "600 K": [0.0012, 0.012, 0.12, 1.1], "900 K": [0.00097, 0.0097, 0.097, 0.93]}, "conductivity_over_relaxation_time_by_axis_1e18_per_ohm_m_s": {"a": {"300 K": [0.0014, 0.014, 0.14, 1.3], "600 K": [0.001, 0.01, 0.1, 0.98], "900 K": [0.00083, 0.0083, 0.083, 0.79]}, "c": {"300 K": [0.002, 0.02, 0.2, 1.8], "600 K": [0.0015, 0.015, 0.15, 1.5], "900 K": [0.0013, 0.013, 0.13, 1.2]}}, "fermi_level_below_the_valence_band_top_eV": {"300 K": [-0.19, -0.13, -0.07, -0.01], "600 K": [-0.42, -0.3, -0.18, -0.05], "900 K": [-0.66, -0.48, -0.3, -0.12]}, "conductivity_mass_in_electron_masses": {"300 K": [18, 18, 18, 19], "600 K": [23, 23, 23, 25], "900 K": [29, 29, 29, 30]}, "seebeck_mass_in_electron_masses": {"300 K": [8.8, 8.8, 8.7, 7.9], "600 K": [6.6, 6.6, 6.5, 6.2], "900 K": [5.3, 5.3, 5.3, 5.1]}, "highest_power_factor_over_relaxation_time_1e10_W_per_m_K2_s": {"300 K": 4.7, "600 K": 6.1, "900 K": 6.1}, "doping_at_that_power_factor_per_cm3": {"300 K": 9e+20, "600 K": 1e+21, "900 K": 1e+21}, "seebeck_coefficient_at_that_power_factor_microvolt_per_K": {"300 K": 185, "600 K": 230, "900 K": 256}, "gap_of_these_bands_eV": 2.7}, "structure": {"cell": {"a": 6.843, "c": 11.667}, "sites": [["K", "2a", 0, 0, 0], ["K", "2f", 0.5, 0.5, 0.25], ["K", "4i", 0, 0.5, 0.1531], ["Li", "4j", 0.3613, 0.3503, 0], ["N", "4j", 0.2979, 0.6457, 0], ["N", "8k", 0.1968, 0.7157, 0.3511], ["H", "8k", 0.0648, 0.6563, 0.3731], ["H", "8k", 0.1585, 0.8181, 0.2913], ["H", "8k", 0.2635, 0.3231, 0.4319]], "relaxed_in": "r²SCAN", "starting_structure": "a measured one from the Crystallography Open Database"}, "ground_state": {"method": "r²SCAN", "program": "dft", "energy_above_hull_meV_per_atom": 2, "magnetic_order": "none"}, "notes_on_the_results": {"notes": ["The holes are so heavy that they may hop rather than move in bands, which the calculation assumes.", "The bands have a gap of 2.70 eV, against a gap of 2.70 eV without spin–orbit coupling.", "Within 0.3 eV of their top, the valence bands have maxima at X (one valley), at R (2 valleys, 0.04 eV lower), at A (one valley, shared by 2 bands, 0.10 eV lower), at Γ (one valley, 0.13 eV lower) and further off at other points. Valleys with a barrier of under 15 meV between them count as one. Where two bands cross, the interpolation can make the crossing look like a valley.", "The sums count the calculated bands' states within 1.2 eV of the band edges, with BoltzTraP2's limit on the Fermi function's argument (fd._FD_XMAX) set to 60. For the second set, our script finds the mean squared velocity at each energy in bins of 0.005 meV, on up to eight randomly shifted k-meshes.", "BoltzTraP2 interpolated the bands from 297 k-points that symmetry leaves distinct, and misses further points near the edges by about 1 meV. The crystal's lattice planes lie up to 11.7 Å apart, so each k-point near a band edge was put on a line of 16 across the zone, at right angles to those planes. As a check, the sums were repeated with lines of half as many, and with a Fourier series that is smoother from one line to the next, each time with other random shifts. That changes the given tables of Seebeck coefficients and conductivities by 3% or less, with a coefficient's size taken as at least 86 μV/K and at most 500.", "The highest power factor is sought among the dopings of 10¹⁷ to 10²¹ per cm³ that give the coefficient the carriers' own sign, and leave the Fermi level within 0.5 eV of the gap. At 600 and 900 K it is still rising at one of those limits."]}, "run_times": {"this_property": ["r²SCAN+SOC single point with band energies, 3 runs (48 atoms, 16 k-points): from 17 s (bands at 17 k-points) to 99 s (bands at 65 k-points) on 16 vCPUs, summing to 2.3 min.", "r²SCAN+SOC single point with band energies, 2 runs (48 atoms, 16 k-points, bands at 120 k-points): 4.1 to 4.8 min each on 16 vCPUs (Intel Xeon).", "BoltzTraP2, band interpolation and Boltzmann transport, 3 runs (48 atoms, 14 bands): from 8 s to 10 s (both of those: 297 irreducible k-points) on 4 vCPUs (AMD EPYC), summing to 27 s.", "BoltzTraP2, band interpolation and search for valleys (48 atoms, 14 bands, 63 irreducible k-points): 2 s on 4 vCPUs (AMD EPYC).", "Together these used 3.0 vCPU-hours."]}}